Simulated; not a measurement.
{"formula": "Ta9O21(PO4)", "space_group": "I-4", "property": "Bader charges", "method": {"name": "r²SCAN, with Bader's analysis of the density", "program": "our DFT code", "known_error": "In our tests on over 100 crystals, our DFT code's and VASP's mean charges of an element differed by 0.01 e in the median, and by about 0.3 e at most, in perchlorates, where our DFT code's match a calculation with all the electrons."}, "notes": ["Sites are numbered by element in the order of the structure's list, and are given only where an element's atoms differ by 0.05 e or more.", "A Bader charge is not an oxidation state: in a salt it's usually smaller, and in an alloy it also counts how the atoms share the space.", "Our own script averages the atoms' charges, and gives any maximum of the density on a bond between two like atoms of a non-metal or metalloid to those atoms.", "The values leave out spin–orbit coupling.", "The remaining notes are on the crystal's structure and ground state.", "In a wide-gap oxide of Ti, V, Nb, Ta, Mo or W, the gap in r²SCAN is typically 0 to 15% below the measured edge of absorption, by our tests."], "values": {"mean_charges_e": {"Ta": 3.07, "P": 3.9, "O": -1.26}, "charges_of_unlike_sites_e": {"Ta1": 3.13, "Ta2": 3.06, "Ta3": 3.06, "O1": -1.19, "O2": -1.17, "O3": -1.49, "O4": -1.17, "O5": -1.28, "O6": -1.28, "O7": -1.19}, "mean_basin_volumes_Å3": {"Ta": 9.3, "P": 2.7, "O": 14.8}}, "structure": {"cell": {"a": 15.613, "c": 3.832}, "sites": [["Ta", "2a", 0, 0, 0], ["Ta", "8g", 0.1067, 0.2198, 0.9915], ["Ta", "8g", 0.1151, 0.6724, 0.0025], ["P", "2c", 0, 0.5, 0.25], ["O", "2b", 0, 0, 0.5], ["O", "8g", 0.0097, 0.7211, 0.9921], ["O", "8g", 0.0525, 0.4359, 0.468], ["O", "8g", 0.054, 0.1154, 0.9969], ["O", "8g", 0.1135, 0.2531, 0.4904], ["O", "8g", 0.1446, 0.6556, 0.5109], ["O", "8g", 0.1757, 0.78, 0.0175]], "relaxed_in": "r²SCAN", "starting_structure": "a calculated one from the Materials Project"}, "ground_state": {"method": "r²SCAN", "program": "our DFT code", "energy_above_hull_meV_per_atom": 0, "magnetic_order": "none"}, "notes_on_the_results": {"notes": ["The basins leave out 2% of the cell, where the density is under 0.001 electrons per bohr³."]}, "run_times": {"this_property": ["Our DFT code, r²SCAN single point with Bader charges (35 atoms, 80 k-points): 23 s on 16 vCPUs (AMD EPYC)."]}}